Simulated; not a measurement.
{"formula": "SiC", "space_group": "F-43m", "property": "a dopant's or impurity's charge states, levels and formation energy", "of": {"defect": "Cl on C's site"}, "series": ["Guests on C's site in SiC (F-43m)", "Cl on C's site in different crystals"], "results": {"r²SCAN": {"method": {"name": "r²SCAN supercell at one k-point, searched from several starting structures in PBEsol, corrected for its size, and set against HSE06's band edges, with the energies of the states that are stable or nearly so from a larger supercell of 144 atoms", "program": "VASP 6.6.1 for the supercells and the alignment of the band edges, and our DFT code for the host's permittivities, gap in HSE06 and competing phases, with our own scripts for the search, the relaxations and the size correction", "known_error": "As it's run here, against 16 measured levels of s and p elements on a site (12 in Si or Ge), this method was 0.09 eV off on average, or 7% of the gap (34% at worst), where guessing mid-gap is 31% off. That passed our mark. It gave no value for 2 more. The tests of the method as it's run here weren't blind: the calculation, and our rules for which values count, were refined after results on those cases had been seen, though nothing was fitted to them. Formation energies were checked only for 8 interstitial 3d metals in Si, and were 0.43 eV (16%) from measured ones on average, and mostly too low.", "formation_energies": "They are VASP's, all lowered by 0.12 eV, which is our DFT code's difference from it on single points at a charge of +3, each with its own elements. That is because VASP's PAW files here are lighter."}, "values": {"host_band_gap_in_HSE06_eV": 2.23, "stable_charges": [3, 2, 1, 0], "further_charges_may_be_stable": true, "transition_levels": [{"charges": "+3/+2", "above_valence_band_eV": 1.45, "below_conduction_band_eV": 0.78}, {"charges": "+2/+1", "above_valence_band_eV": 1.79, "below_conduction_band_eV": 0.44}, {"charges": "+1/0", "rests_on": "a hydrogen-like model with r²SCAN's band mass", "above_valence_band_eV": 2.19, "below_conduction_band_eV": 0.04, "kind": "shallow donor"}], "formation_energy_with_fermi_level_at_valence_band_top_eV": {"+3": 1.11, "+2": 2.56, "+1": 4.35, "0": 6.54}, "formation_energy_with_fermi_level_in_mid_gap_eV": 4.45, "growth_for_these_energies": {"favours_the_defect": "most", "chemical_potentials_from_elements_at_0_K_eV": {"Cl": -1.8, "C": -0.59}, "in_equilibrium_with": ["elemental Si", "solid SiCl₄ from the Materials Project"]}, "unpaired_electrons": {"+3": 0, "+2": 1, "+1": 0}, "capture_of_a_carrier": {"charge_before": 2, "captures": "hole", "zero_phonon_line_eV": 1.45, "relaxation_energy_eV": 0.12, "mean_phonon_energy_meV": 77, "huang_rhys_factor": 1.5, "classical_barrier_to_nonradiative_capture_eV": 3.87, "emission_peak_if_radiative_eV": 1.34, "emission_width_at_300_K_eV": 0.23}}, "bader_charges": {"method": "Bader's partition of r²SCAN's density in our DFT code, on VASP's structures and spins, in units of e. They are usually much smaller than formal charges.", "by_the_cell's_charge": {"+3": {"guest": -0.94, "atom_that_it_replaces": -2.89, "nearest_neighbours": [{"element": "Si", "count": 4, "mean_charge": 2.87, "in_the_perfect_crystal": 2.89}]}, "+2": {"guest": -0.92, "atom_that_it_replaces": -2.89, "nearest_neighbours": [{"element": "Si", "count": 4, "mean_charge": 2.82, "in_the_perfect_crystal": 2.89}]}, "+1": {"guest": -0.9, "atom_that_it_replaces": -2.89, "nearest_neighbours": [{"element": "Si", "count": 4, "mean_charge": 2.76, "in_the_perfect_crystal": 2.89}]}}}, "second_code": {"method": "Our DFT code repeated the stable states in r²SCAN as single points on VASP's structures and spins, with its own PAW files and its own energies of the elements. It then searched each for a lower electronic state, with the spin free and the atoms held. The structures, the band edges, any change in a larger supercell and any hydrogen-like estimate are taken from the first calculation, so those aren't checked.", "levels_above_valence_band": {"(+3/+2)": {"VASP_eV": 1.45, "dft_eV": 1.47, "difference_as_percent_of_the_gap": 0.9}, "(+2/+1)": {"VASP_eV": 1.79, "dft_eV": 1.81, "difference_as_percent_of_the_gap": 0.7}}, "formation_energy_from_the_elements_in_mid_gap": {"VASP_eV": 3.36, "dft_eV": 3.24, "difference_as_percent": -3.5}, "search_by_charge": {"+3": "It found no state more than 0.05 eV lower.", "+2": "It found no state more than 0.05 eV lower.", "+1": "It found no state more than 0.05 eV lower."}}, "g0w0": {"method": "Our DFT code ran G₀W₀ from r²SCAN, without spin–orbit coupling, on the host's own cell, with a k-mesh of 6×6×6, and on the defect's closed shells, with the supercell's 72 sites and one k-point. A closed shell's quasiparticle gives the level with the atoms held, and our own code corrects that for the cell's size, taking its charge as a point. VASP's energy of the relaxation that follows is added where an electron leaves, and subtracted where one arrives. A level that takes several electrons at once is the mean of its steps. These levels weren't converged in the cell's size or checked against measurements, and a d or f level can depend strongly on the functional from which G₀W₀ starts.", "host's_gap_eV": 2.59, "levels": {"(+3/+2)": {"r²SCAN's_level_as_percent_of_HSE06's_gap": 65, "G₀W₀'s_level_above_its_valence_band_eV": 1.46, "as_percent_of_its_gap": 56, "steps": [{"from_charge": 3, "to_charge": 2, "G₀W₀'s_level_with_the_atoms_held_eV": 1.43, "r²SCAN's_relaxation_energy_in_the_first_supercell_eV": 0.18, "change_in_a_larger_supercell_eV": 0.2}]}, "(+2/+1)": {"r²SCAN's_level_as_percent_of_HSE06's_gap": 80, "G₀W₀'s_level_above_its_valence_band_eV": 1.83, "as_percent_of_its_gap": 71, "steps": [{"from_charge": 1, "to_charge": 2, "G₀W₀'s_level_with_the_atoms_held_eV": 1.57, "r²SCAN's_relaxation_energy_in_the_first_supercell_eV": 0.13, "change_in_a_larger_supercell_eV": 0.14}]}}}}, "HSE06": {"method": {"name": "HSE06 supercell at one k-point, with the atoms relaxed from where r²SCAN left them after a search in PBEsol, and corrected for its size, with r²SCAN's changes of energy in a larger supercell of 144 atoms", "program": "Our DFT code, after the semilocal runs in VASP 6.6.1, with our own scripts for the search, the relaxations and the size correction", "known_error": "As it's run here, against 18 measured levels of s and p elements on a site (13 in Si or Ge), this method was 0.08 eV off on average, or 9% of the gap (36% at worst), and mostly too high, where guessing mid-gap is 32% off. That passed our mark. The tests of the method as it's run here weren't blind: the calculation, and our rules for which values count, were refined after results on those cases had been seen, though nothing was fitted to them."}, "values": {"host_band_gap_eV": 2.23, "stable_charges": [3, 2, 1, 0], "further_charges_may_be_stable": true, "transition_levels": [{"charges": "+3/+2", "above_valence_band_eV": 1.39, "below_conduction_band_eV": 0.83}, {"charges": "+2/+1", "above_valence_band_eV": 1.73, "below_conduction_band_eV": 0.5}, {"charges": "+1/0", "rests_on": "a hydrogen-like model with r²SCAN's band mass", "above_valence_band_eV": 2.19, "below_conduction_band_eV": 0.04, "kind": "shallow donor"}], "capture_of_a_carrier": {"charge_before": 2, "captures": "hole", "zero_phonon_line_eV": 1.39, "relaxation_energy_eV": 0.12, "mean_phonon_energy_meV": null, "huang_rhys_factor": null, "classical_barrier_to_nonradiative_capture_eV": null, "emission_peak_if_radiative_eV": 1.27, "emission_width_at_300_K_eV": 0.19}}}, "DD-RSH-CAM": {"method": {"name": "DD-RSH-CAM supercell at one k-point, with the atoms relaxed from where r²SCAN left them after a search in PBEsol, and corrected for its size, with r²SCAN's changes of energy in a larger supercell of 144 atoms", "program": "Our DFT code, after the semilocal runs in VASP 6.6.1, with our own scripts for the search, the relaxations and the size correction", "known_error": "As it's run here, against 16 measured levels of s and p elements on a site (13 in Si or Ge), this method was 0.10 eV off on average, or 10% of the gap (42% at worst), and mostly too high, where guessing mid-gap is 31% off. That passed our mark. It gave no value for 2 more. The tests of the method as it's run here weren't blind: the calculation, and our rules for which values count, were refined after results on those cases had been seen, though nothing was fitted to them."}, "values": {"host_band_gap_eV": 2.44, "stable_charges": [3, 2, 1, 0], "further_charges_may_be_stable": true, "transition_levels": [{"charges": "+3/+2", "above_valence_band_eV": 1.48, "below_conduction_band_eV": 0.97}, {"charges": "+2/+1", "above_valence_band_eV": 1.81, "below_conduction_band_eV": 0.63}, {"charges": "+1/0", "rests_on": "a hydrogen-like model with r²SCAN's band mass", "above_valence_band_eV": 2.4, "below_conduction_band_eV": 0.04, "kind": "shallow donor"}], "capture_of_a_carrier": {"charge_before": 2, "captures": "hole", "zero_phonon_line_eV": 1.48, "relaxation_energy_eV": 0.12, "mean_phonon_energy_meV": null, "huang_rhys_factor": null, "classical_barrier_to_nonradiative_capture_eV": null, "emission_peak_if_radiative_eV": 1.36, "emission_width_at_300_K_eV": 0.18}}}}, "agreement": "The functionals r²SCAN, HSE06 and DD-RSH-CAM agree that this defect can turn positive (a donor level), and that it is stable at a charge of +3, +2, +1 and 0. A level counts here however deep it is, and needn't dope the crystal. Further charges may be stable in each. Of the levels that can be compared, (+2/+1) differs most: r²SCAN, HSE06 and DD-RSH-CAM put it 80%, 78% and 74% of the way up their gaps, and differ by 6% of the gap. These results aren't independent: the hybrids start from r²SCAN's structures and spins, or from each other's, and try no other charge, and r²SCAN takes HSE06's band edges.", "formation_energy_from_the_elements_in_mid_gap": {"about": "The guest comes from its element at 0 K, and any atom that it replaces returns to its own, so no compound limits their chemical potentials. The Fermi level is in the middle of HSE06's gap, and each method has its own lowest charge there. The elements have r²SCAN's structures and magnetic orders in each method, but for weak moments and moves worth under 0.05 eV, and any change that r²SCAN found in a larger supercell is added in each. Unless it's noted otherwise, the r²SCAN and rev-vdW-DF2 values are VASP's, shifted by our DFT code's difference from it on single points in r²SCAN. The HSE06 value comes from the same code and supercells as its levels, with no dispersion forces. The rev-vdW-DF2 value comes from single points in VASP on r²SCAN's structures and spins, at each charge within 0.5 eV of the lowest in r²SCAN. HSE06's and rev-vdW-DF2's formation energies haven't been checked against measurements.", "r²SCAN": {"program": "VASP, shifted towards our DFT code", "charge": 3, "energy_eV": 3.24}, "HSE06": {"program": "our DFT code", "charge": 3, "energy_eV": 3.48, "by_charge_with_fermi_level_at_valence_band_top_eV": {"+3": 0.14, "+2": 1.53, "+1": 3.26}}, "rev-vdW-DF2": {"program": "VASP, shifted towards our DFT code", "charge": 3, "energy_eV": 3.19}, "agreement": {"on_the_sign": "they agree", "spread_eV": 0.29, "spread_as_percent_of_the_mean_size": 9}}, "explaining_quantities": {"about": "These are for the first supercell, and the charges that came out stable, except those whose energy is only an estimate. Each functional relaxes from the last one's structure, and stops once it's predicted to gain under 8 meV more (16 in r²SCAN, after its first step), so distances may be a few hundredths of an Å off its own minimum, or still the last one's. One k-point can split bonds that should be equal, by as much as 6% for a soft centre in a narrow gap, and so a splitting of that size doesn't show a real distortion. A guest's move off its site may be false too. Orbitals are Kohn–Sham ones at the supercell's one k-point, which misses the band edges, and count from that functional's own valence-band top with no correction for the cell's charge, so they aren't transition levels. The nearest atoms needn't all be bonded.", "host_band_edges_on_r²SCAN's_structure_with_the_mean_potentials_aligned": {"r²SCAN": {"valence_band_top_eV": 0.0, "conduction_band_bottom_eV": 1.72}, "HSE06": {"valence_band_top_eV": -0.49, "conduction_band_bottom_eV": 1.74}}, "host_static_permittivity_in_r²SCAN_principal_values": [9.9, 9.9, 9.9], "r²SCAN": {"moments_and_shares": "within VASP's atomic spheres", "nearest_atoms_of_the_replaced_atom_Å": {"Si": [1.89, 1.89, 1.89, 1.89]}, "by_charge": {"+3": {"no_atom_moved_in_this_functional": true, "nearest_atoms_Å": {"Si": [2.27, 2.27, 2.28, 2.29]}, "guest_off_its_site_Å": 0.0, "largest_move_of_a_host_atom_Å": 0.4, "the_cell's_moment_μB": 0, "highest_filled_orbital": {"eV": -0.34, "percent_on_the_guest": 1}, "lowest_empty_orbital": {"eV": 1.7, "percent_on_the_guest": 4}}, "+2": {"no_atom_moved_in_this_functional": true, "nearest_atoms_Å": {"Si": [2.3, 2.3, 2.3, 2.32]}, "guest_off_its_site_Å": 0.0, "largest_move_of_a_host_atom_Å": 0.44, "the_cell's_moment_μB": 1, "moment_on_the_guest_μB": 0.01, "highest_filled_orbital": {"eV": 1.45, "percent_on_the_guest": 4}, "lowest_empty_orbital": {"eV": 1.77, "percent_on_the_guest": 4}}, "+1": {"no_atom_moved_in_this_functional": true, "nearest_atoms_Å": {"Si": [2.32, 2.32, 2.34, 2.35]}, "guest_off_its_site_Å": 0.01, "largest_move_of_a_host_atom_Å": 0.48, "the_cell's_moment_μB": 0, "highest_filled_orbital": {"eV": 1.54, "percent_on_the_guest": 4}, "lowest_empty_orbital": {"eV": 2.53, "percent_on_the_guest": 0}}}}, "HSE06": {"moments_and_shares": "Hirshfeld's and Voronoi's, in our DFT code", "nearest_atoms_of_the_replaced_atom_Å": {"Si": [1.89, 1.89, 1.89, 1.89]}, "by_charge": {"+3": {"nearest_atoms_Å": {"Si": [2.27, 2.27, 2.27, 2.27]}, "guest_off_its_site_Å": 0.0, "largest_move_of_a_host_atom_Å": 0.39, "the_cell's_moment_μB": 0, "highest_filled_orbital": {"eV": -0.35, "percent_on_the_guest": 0}, "lowest_empty_orbital": {"eV": 2.27, "percent_on_the_guest": 2}}, "+2": {"nearest_atoms_Å": {"Si": [2.29, 2.3, 2.3, 2.32]}, "guest_off_its_site_Å": 0.01, "largest_move_of_a_host_atom_Å": 0.44, "the_cell's_moment_μB": 1, "moment_on_the_guest_μB": 0.02, "highest_filled_orbital": {"eV": 1.79, "percent_on_the_guest": 2}, "lowest_empty_orbital": {"eV": 2.34, "percent_on_the_guest": 2}}, "+1": {"nearest_atoms_Å": {"Si": [2.31, 2.32, 2.32, 2.36]}, "guest_off_its_site_Å": 0.01, "largest_move_of_a_host_atom_Å": 0.48, "the_cell's_moment_μB": 0, "highest_filled_orbital": {"eV": 1.86, "percent_on_the_guest": 2}, "lowest_empty_orbital": {"eV": 3.07, "percent_on_the_guest": 2}}}}, "DD-RSH-CAM": {"moments_and_shares": "Hirshfeld's and Voronoi's, in our DFT code", "nearest_atoms_of_the_replaced_atom_Å": {"Si": [1.89, 1.89, 1.89, 1.89]}, "by_charge": {"+3": {"nearest_atoms_Å": {"Si": [2.27, 2.27, 2.27, 2.27]}, "guest_off_its_site_Å": 0.0, "largest_move_of_a_host_atom_Å": 0.39, "the_cell's_moment_μB": 0, "highest_filled_orbital": {"eV": -0.36, "percent_on_the_guest": 0}, "lowest_empty_orbital": {"eV": 2.51, "percent_on_the_guest": 2}}, "+2": {"nearest_atoms_Å": {"Si": [2.29, 2.29, 2.29, 2.31]}, "guest_off_its_site_Å": 0.0, "largest_move_of_a_host_atom_Å": 0.43, "the_cell's_moment_μB": 1, "moment_on_the_guest_μB": 0.02, "highest_filled_orbital": {"eV": 1.73, "percent_on_the_guest": 2}, "lowest_empty_orbital": {"eV": 2.58, "percent_on_the_guest": 2}}, "+1": {"nearest_atoms_Å": {"Si": [2.31, 2.32, 2.32, 2.36]}, "guest_off_its_site_Å": 0.01, "largest_move_of_a_host_atom_Å": 0.48, "the_cell's_moment_μB": 0, "highest_filled_orbital": {"eV": 1.79, "percent_on_the_guest": 2}, "lowest_empty_orbital": {"eV": 3.3, "percent_on_the_guest": 2}}}}}, "structure": {"host": {"relaxed_in": "r²SCAN", "relaxed_by": "our DFT code", "cell": {"a": 4.357}, "sites": [["Si", "4a", 0, 0, 0], ["C", "4c", 0.25, 0.25, 0.25]], "starting_structure": "a measured one from the Crystallography Open Database"}, "defect_in_r²SCAN": {"supercell_vectors_Å": [[0.0, -4.357, 8.713], [8.713, 0.0, 4.357], [-4.357, 8.713, 0.0]], "the_16_nearest_atoms_from_the_guest_by_charge_Å": {"+3": [["Si", 1.31, -1.31, 1.31], ["Si", 1.31, 1.32, -1.31], ["Si", -1.32, -1.31, -1.31], ["Si", -1.32, 1.32, 1.32], ["C", 2.19, -0.01, -2.2], ["C", 2.19, -2.2, -0.01], ["C", 2.2, 0.01, 2.2], ["C", 2.2, 2.2, 0.01], ["C", -0.01, -2.19, 2.2], ["C", 0.0, -2.2, -2.19], ["C", -2.2, -2.19, 0.01], ["C", 0.0, 2.2, 2.2], ["C", -0.01, 2.2, -2.2], ["C", -2.2, 0.01, -2.2], ["C", -2.2, 0.0, 2.2], ["C", -2.2, 2.2, -0.01]], "+2": [["Si", 1.32, 1.33, -1.33], ["Si", -1.32, 1.33, 1.32], ["Si", -1.33, -1.32, -1.33], ["Si", 1.34, -1.34, 1.34], ["C", 2.2, -0.01, -2.2], ["C", -2.2, -2.2, 0.01], ["C", -2.2, 0.0, 2.2], ["C", 0.01, -2.2, -2.2], ["C", 2.2, -2.2, -0.02], ["C", 0.01, 2.2, 2.2], ["C", -0.02, -2.2, 2.2], ["C", 2.2, 2.2, 0.01], ["C", 2.2, 0.02, 2.2], ["C", -2.2, 0.02, -2.2], ["C", -2.2, 2.21, -0.01], ["C", -0.02, 2.2, -2.2]], "+1": [["Si", 1.32, 1.35, -1.35], ["Si", -1.35, -1.33, -1.35], ["Si", -1.35, 1.36, 1.34], ["Si", 1.35, -1.35, 1.36], ["C", 2.2, -2.2, -0.02], ["C", 2.19, 0.0, -2.2], ["C", -0.03, -2.19, 2.2], ["C", 2.2, 0.03, 2.2], ["C", -2.21, -2.19, 0.01], ["C", 0.0, -2.2, -2.2], ["C", -2.21, 0.0, 2.2], ["C", 2.2, 2.21, 0.0], ["C", 0.01, 2.21, 2.2], ["C", -2.22, 0.02, -2.21], ["C", -0.03, 2.21, -2.21], ["C", -2.21, 2.21, -0.02]]}}}, "notes": {"on all the methods": ["Charges from +3 to +1 were calculated, in a supercell of 72 atoms whose images lie 9.7 Å apart. There, at one mean-value k-point, away from Γ, VASP relaxed 21 defect structures with PBEsol, and then, with r²SCAN, the best at each charge that the defect held. A relaxation stops, often at its first step in the second functional, once it is predicted to gain under 4 meV more in the first or 8 meV in the second (16 after its first step), and that gain is counted. One that runs out of steps may have up to 50 meV left. The size correction (after Kumagai and Oba) uses a static permittivity of 9.9. Of the structures in PBEsol, 12 began from random distortions, at charges of +3, +2 and +1. Where PBEsol left other forms near the best there, the lowest few were relaxed in r²SCAN too. That stage found no clearly lower state that is counted.", "No run was made at a charge of 0, so a deeper state there isn't ruled out. No run was made at a negative charge, since the search stops where PBEsol shows no level of the defect's own for more electrons, so such a state isn't ruled out.", "Only the nearest neighbours are listed, so longer bonds may be left out.", "Every value leaves out spin–orbit coupling, which in r²SCAN hardly changes the host's gap.", "The host was relaxed with its symmetry kept. On a coarser k-mesh that both codes took, VASP's gap with the supercell's PAW files differs from our DFT code's in HSE06 by +0.004 eV (+0.2%), and in DD-RSH-CAM by +0.025 eV (+1.0%).", "DD-RSH-CAM's share of exact exchange comes from the electronic permittivity in r²SCAN, and wasn't made self-consistent. Fitted to the screening in the random-phase approximation on r²SCAN's bands, its inverse range is 1.45 Å⁻¹.", "The search can still miss a lower structure. In 91 settled defects of a random sample, twelve further random starting structures at each charge that they held lowered the least energy at some Fermi level by over 0.1 eV in 11, in r²SCAN's first supercell. The median of those falls was 0.4 eV (17% of the gap), and the largest 1.9 eV. Counting unstable charges too, 27 of 424 states fell by over 0.1 eV. This record's values include no such further random structures.", "To scale any error here, 0.1 eV is 4.5% of this crystal's gap in HSE06. The tests and other runs of ours that the methods' notes cite mostly used earlier builds of the programs."], "on r²SCAN": ["Aligned by the mean electrostatic potential, HSE06's valence-band top lies 0.49 eV below r²SCAN's, and its conduction-band bottom 0.01 eV above r²SCAN's, whose gap is 1.72 eV with the supercell's settings. Unless it is said below, a deep level stays put while those edges move, so its depth changes by that edge's shift.", "With r²SCAN, VASP also relaxed the states that are stable or nearly so in a larger supercell, of 144 atoms whose images lie 12.7 Å apart, and corrected them likewise. That changed their energies by −0.10 eV at +3, +0.10 eV at +2 and +0.24 eV at +1. The results include those changes, while the structures are the first cell's. Any other charge takes the change of the nearest one that was repeated. Counting from the valence-band top, the first cell alone gave (+3/+2) at 1.25 eV; (+2/+1) at 1.65 eV; (+1/0) shallow, about 0.041 eV from the conduction-band bottom by a hydrogen-like model. A still larger cell might move (+3/+2) and (+2/+1) by up to as much again, either way.", "The level (+1/0) is shallow: no supercell had that charge, and a hydrogen-like model with a calculated band mass of 0.29 free-electron masses binds it by roughly 0.041 eV.", "At a charge of +3, it has 4 Si at 2.28 Å, where C had 4 Si at 1.89 Å. At a charge of +2, with one unpaired electron and 42% of the atoms' spin on four Si, it has 4 Si at 2.30 Å, where C had 4 Si at 1.89 Å. At a charge of +1, it has 4 Si at 2.32 to 2.35 Å, where C had 4 Si at 1.89 Å.", "At a charge of +2 the defect can capture a hole from the valence-band top, which frees 1.45 eV. The atoms then move, by 0.4 amu^½ Å in mass-weighted distance, and give 0.12 eV to phonons, so the emission peaks at 1.34 eV. That relaxation includes its change of −0.03 eV from the first supercell to the larger one in r²SCAN, since that cell changed the two charges' energies unequally. Of the first supercell's 0.15 eV, 0.05 eV is the correction for the cell's size, mostly for the ions' polarisation beyond it. The motion and its forces are only those within the cell. By the forces that set off that motion, the phonons' mean energy is 77 meV, and so the Huang–Rhys factor is 1.5. That makes the band 0.22 eV wide at half its height in the cold, and 0.23 eV at 300 K. The two states' parabolas cross 3.9 eV up, which is the classical barrier to capture without light. Any error in HSE06's gap passes into these energies. Stiff modes rule the phonons' mean energy, so the Huang–Rhys factor is a lower bound. In our tests of an earlier version of this method in GaN, emission peaks were 0.15 to 0.9 eV too low, or 4 to 26% of its gap.", "Cl₂ is taken as no richer than at 1000 K and 1 bar, and all else is at 0 K.", "The supercell's shape and volume were held, and the strain around this Cl reaches its images, so the formation energies may be too high or too low.", "The size correction reaches 2.4 eV in the first supercell, so the energy at a charge of +3 is less sure.", "The chemical potentials rest on energies at 0 K in r²SCAN, by our DFT code, of the elements, the host and any competing phases, each relaxed within its symmetry and searched for lower magnetic states in small cells. Those phases were picked from lists of known and predicted crystals by earlier calculations and learned potentials' estimates, so one may have been missed. Unmeasured cells that seem to be only the host with a little of the guest weren't counted.", "The potentials depend on a compound that is made of molecules, and is counted as a solid at 0 K. If it's a gas in a real growth, the defect's cost could differ by an eV or more."], "on HSE06": ["Our DFT code then relaxed the perfect cell and three of the defect's structures in HSE06, on the same lattice. The perfect cell's atoms hardly moved. The valence-band top is the perfect cell's highest level, moved by HSE06's step from its k-point to the true top, and the gap of 2.2 eV is HSE06's by our DFT code.", "At each structure's end our DFT code searched for a lower electronic state, with the net spin free. The atoms were held in that search, so it can miss a state that is lower only once they have moved. For the states that count it found none more than 0.03 eV lower.", "With r²SCAN, VASP also relaxed the states that are stable or nearly so in a larger supercell, of 144 atoms whose images lie 12.7 Å apart, and corrected them likewise. That changed their energies by −0.10 eV at +3, +0.10 eV at +2 and +0.24 eV at +1. HSE06 wasn't run in that cell, and its energies at those charges are given the same changes. A still larger cell might move a level by up to as much again, either way. Any other charge takes the change of the nearest one that was repeated.", "As the Fermi level rises through the gap, the defect's charge goes from +3 to +2, then +1, then 0. (+3/+2) lies 1.39 eV above the valence-band top and 0.83 eV below the conduction-band bottom. (+2/+1) lies 1.73 eV above the valence-band top and 0.50 eV below the conduction-band bottom. (+1/0) is shallow: no supercell had that charge, and a hydrogen-like model with a calculated band mass of 0.29 free-electron masses binds it by roughly 0.041 eV. No negative state was found to be stable in the gap.", "Counting from the valence-band top, the study from r²SCAN's energies, in the same gap, has (+3/+2) at 1.45 eV; (+2/+1) at 1.79 eV; (+1/0) shallow, about 0.041 eV from the conduction-band bottom by a hydrogen-like model.", "At a charge of +3, it has 4 Si at 2.27 Å, where C had 4 Si at 1.89 Å. At a charge of +2, with one unpaired electron, it has 4 Si at 2.30 Å, where C had 4 Si at 1.89 Å. At a charge of +1, it has 4 Si at 2.31 to 2.36 Å, where C had 4 Si at 1.89 Å.", "The defect's own relaxation in HSE06 gained 0.00 eV at +3, 0.00 eV at +2 and 0.00 eV at +1.", "At a charge of +2 the defect can capture a hole from the valence-band top, which frees 1.39 eV. The atoms then move, by 0.4 amu^½ Å in mass-weighted distance, and give 0.12 eV to phonons, so the emission peaks at 1.27 eV. Of that relaxation, 0.06 eV is the correction for the cell's size, mostly for the ions' polarisation beyond it. The motion and its forces are only those within the cell. They relax too little within the cell for the phonons' energy to be told from noise, but by a classical estimate the band is 0.19 eV wide at half its height at 300 K. As it came, that energy is 76 meV, for a Huang–Rhys factor of 1.6, which is only for information. The two states' parabolas cross 3.3 eV up, which is the classical barrier to capture without light. Any error in HSE06's gap passes into these energies. With so little relaxation the barrier can't be told from noise either. This hybrid's light, as it's calculated here, wasn't checked against measurement.", "A shallow level's depth isn't the hybrid's own, since the model takes the mass and permittivity that the study in r²SCAN used."], "on DD-RSH-CAM": ["Our DFT code then relaxed the perfect cell and three of the defect's structures in DD-RSH-CAM, on the same lattice. The perfect cell's atoms hardly moved. The valence-band top is the perfect cell's highest level, moved by DD-RSH-CAM's step from its k-point to the true top, and the gap of 2.4 eV is DD-RSH-CAM's by our DFT code. DD-RSH-CAM's share of exact exchange falls from 100% at short range to 15% at long range, which is the inverse of the crystal's electronic permittivity, and is half way between at 0.3 Å.", "At each structure's end our DFT code searched for a lower electronic state, with the net spin free. The atoms were held in that search, so it can miss a state that is lower only once they have moved. For the states that count it found none more than 0.03 eV lower.", "With r²SCAN, VASP also relaxed the states that are stable or nearly so in a larger supercell, of 144 atoms whose images lie 12.7 Å apart, and corrected them likewise. That changed their energies by −0.10 eV at +3, +0.10 eV at +2 and +0.24 eV at +1. DD-RSH-CAM wasn't run in that cell, and its energies at those charges are given the same changes. A still larger cell might move a level by up to as much again, either way. Any other charge takes the change of the nearest one that was repeated.", "As the Fermi level rises through the gap, the defect's charge goes from +3 to +2, then +1, then 0. (+3/+2) lies 1.48 eV above the valence-band top and 0.97 eV below the conduction-band bottom. (+2/+1) lies 1.81 eV above the valence-band top and 0.63 eV below the conduction-band bottom. (+1/0) is shallow: no supercell had that charge, and a hydrogen-like model with a calculated band mass of 0.29 free-electron masses binds it by roughly 0.041 eV. No negative state was found to be stable in the gap.", "Counting from the valence-band top, the study from r²SCAN's energies, in HSE06's gap of 2.2 eV, has (+3/+2) at 1.45 eV; (+2/+1) at 1.79 eV; (+1/0) shallow, about 0.041 eV from the conduction-band bottom by a hydrogen-like model. That puts (+3/+2) 0.78 eV and (+2/+1) 0.44 eV below HSE06's conduction-band bottom.", "At a charge of +3, it has 4 Si at 2.27 Å, where C had 4 Si at 1.89 Å. At a charge of +2, with one unpaired electron, it has 4 Si at 2.30 Å, where C had 4 Si at 1.89 Å. At a charge of +1, it has 4 Si at 2.31 to 2.36 Å, where C had 4 Si at 1.89 Å.", "The defect's own relaxation in DD-RSH-CAM gained 0.00 eV at +3, 0.00 eV at +2 and 0.00 eV at +1.", "At a charge of +2 the defect can capture a hole from the valence-band top, which frees 1.48 eV. The atoms then move, by 0.4 amu^½ Å in mass-weighted distance, and give 0.12 eV to phonons, so the emission peaks at 1.36 eV. Of that relaxation, 0.06 eV is the correction for the cell's size, mostly for the ions' polarisation beyond it. The motion and its forces are only those within the cell. They relax too little within the cell for the phonons' energy to be told from noise, but by a classical estimate the band is 0.18 eV wide at half its height at 300 K. As it came, that energy is 77 meV, for a Huang–Rhys factor of 1.5, which is only for information. The two states' parabolas cross 3.9 eV up, which is the classical barrier to capture without light. Any error in DD-RSH-CAM's gap passes into these energies. With so little relaxation the barrier can't be told from noise either. This hybrid's light, as it's calculated here, wasn't checked against measurement.", "A shallow level's depth isn't the hybrid's own, since the model takes the mass and permittivity that the study in r²SCAN used."]}, "run_times": ["HSE06 single point, with a search for lower states, in our DFT code (72 atoms): 85 s on 8 vCPUs (AMD EPYC).", "HSE06 relaxation, with a search for lower states, in our DFT code (72 atoms): 34 s on 8 vCPUs (AMD EPYC).", "HSE06 band edges of the host in our DFT code (2 atoms): 5 s on 16 vCPUs (AMD EPYC).", "HSE06 relaxation, with a search for lower states, in our DFT code, 3 runs (72 atoms): 10 to 16 s each on one H200.", "DD-RSH-CAM single point, with a search for lower states, in our DFT code (72 atoms): 107 s on 8 vCPUs (AMD EPYC).", "DD-RSH-CAM relaxation, with a search for lower states, in our DFT code (72 atoms): 48 s on 8 vCPUs (AMD EPYC).", "DD-RSH-CAM band edges of the host in our DFT code (2 atoms): 7 s on 16 vCPUs (AMD EPYC).", "DD-RSH-CAM relaxation, with a search for lower states, in our DFT code, 3 runs (72 atoms): 16 to 23 s each on one H200.", "HSE06 single point, with a search for lower states, in our DFT code (72 atoms): 17 s on one H200.", "DD-RSH-CAM single point, with a search for lower states, in our DFT code (72 atoms): 15 s on one H200.", "HSE06 single point of a reference in our DFT code, 2 runs (2 to 4 atoms): 5 to 16 s each on 8 vCPUs (AMD EPYC).", "r²SCAN single point, with a search for lower states, in our DFT code, 4 runs (72 atoms): 36 to 61 s each on 8 vCPUs (AMD EPYC, Intel Xeon).", "r²SCAN single point of a reference in our DFT code, 2 runs (2 to 4 atoms): 3 to 4 s each on 8 vCPUs (AMD EPYC).", "G₀W₀ of the host in our DFT code (2 atoms): 5 s on 16 vCPUs (AMD EPYC).", "G₀W₀ of a doped supercell in our DFT code, 2 runs (72 atoms): 32 to 54 s each on 16 vCPUs (AMD EPYC)."]}